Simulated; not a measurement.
{"material": "amorphous Ti₀.₆Zn₀.₄O₁.₆ on SiGe", "family": "amorphous insulators on silicon, germanium and other cubic channels", "design": {"channel": "SiGe", "host": "Ti", "guest": "Zn", "share": 0.4, "nitrogen": 0}, "what": "one cell of amorphous Ti₀.₆Zn₀.₄O₁.₆", "formula": "Ti27Zn18O72", "method": "Quenched from the melt with the learned potential PET-MAD, which also gave the vibrations, and relaxed with its cell in r²SCAN (our DFT code). The gap with vibrations is from one snapshot, so its difference from the gap at rest is noisy. A gap is at Γ. It passes over one filled level for every 20 anions, and up to as many empty ones that are spread over fewer than ten atoms. The optical permittivity is from r²SCAN in VASP.", "check_against_measurements": {"summary": "This method failed its check, against internal photoemission from one group on 12 channels and photoemission from seven groups on silicon. Between channels, a change in the insulator's conduction edge over the channel's valence edge was 0.68 eV off (root mean square), where 0.5 was allowed and predicting no change gives 0.70. A change of insulator was 0.69 eV off for electrons, against 0.64, and 0.87 for holes, against 0.92. Without silica, both were about twice as far off as predicting no change. Against internal photoemission, the conduction edges of insulators other than silica lay 0.5 eV too low on silicon, on average, and 0.5 eV too high on germanium. Barriers for holes were 0.7 eV too high on average, and Al₂O₃'s and HfO₂'s on silicon 0.9 to 2.3 eV too high. Nine of the alloy channels weren't compared, SiGe among them. The channel's gap, which the barrier for electrons subtracts, is unchecked, as are the density, the permittivity and the bonds.", "properties": {}}, "caveats": ["By our own rule, a cell is partly crystallised if its cations' strongest Bragg peak is over half a perfect crystal's. Glassy ones have 0.15 to 0.4 of it, and some lie between.", "The hybrid's gaps of these glasses can miss those of real films by about 2 eV either way. Silica's is 9.9 eV against a measured 8.9 (Afanas'ev and Stesmans, 2000)."], "quench_ps": 15.3, "partly_crystallised": false, "density_g_cm3": 4.009, "optical_permittivity_zz": 4.504, "gap_ev": {"r2scan": 3.137, "hse06": 4.377, "dielectric_dependent_pbe0": 4.867, "dielectric_dependent_pbe0_with_vibrations": 4.763}, "cations": {"Ti": {"anions_around": 5.37, "median_bond_angstrom": 1.925}, "Zn": {"anions_around": 4.0, "median_bond_angstrom": 1.978}}, "largest_force_left_ev_angstrom": 0.022, "structure_from_learned_potential": {"lattice_angstrom": [[11.481, 0.0, 0.0], [0.0, 11.481, 0.0], [0.0, 0.0, 11.481]], "sites_fractional": [["Ti", 0.6821, 0.96, 0.321], ["O", 0.3577, 0.9767, 0.4785], ["Ti", 0.4565, 0.528, 0.366], ["O", 0.9632, 0.9781, 0.3067], ["O", 0.9003, 0.7175, 0.6426], ["O", 0.757, 0.1371, 0.8221], ["O", 0.9561, 0.2079, 0.2995], ["Ti", 0.9325, 0.0785, 0.1741], ["O", 0.8404, 0.8485, 0.9252], ["Ti", 0.1286, 0.6619, 0.9433], ["O", 0.2239, 0.5996, 0.5727], ["O", 0.2455, 0.9167, 0.2198], ["O", 0.3574, 0.2714, 0.0351], ["O", 0.6848, 0.2733, 0.6369], ["Zn", 0.783, 0.9825, 0.8443], ["O", 0.5786, 0.9657, 0.1599], ["O", 0.599, 0.5371, 0.9856], ["O", 0.4761, 0.6244, 0.7751], ["O", 0.2999, 0.766, 0.3937], ["O", 0.156, 0.8293, 0.5756], ["O", 0.1156, 0.3313, 0.4051], ["O", 0.5782, 0.0803, 0.9726], ["O", 0.8033, 0.6025, 0.3688], ["O", 0.9875, 0.6424, 0.8652], ["O", 0.139, 0.0635, 0.9343], ["Ti", 0.7324, 0.5174, 0.9083], ["Zn", 0.3885, 0.2517, 0.42], ["O", 0.3474, 0.1847, 0.8036], ["Ti", 0.2631, 0.4074, 0.0325], ["Ti", 0.9351, 0.0796, 0.4356], ["Zn", 0.9225, 0.8073, 0.0678], ["O", 0.3429, 0.4312, 0.4336], ["Zn", 0.2403, 0.0095, 0.358], ["O", 0.6045, 0.2112, 0.1899], ["O", 0.7557, 0.8287, 0.3523], ["O", 0.4999, 0.8123, 0.6119], ["Ti", 0.85, 0.3463, 0.0639], ["Zn", 0.221, 0.0531, 0.7952], ["O", 0.9992, 0.7354, 0.4519], ["O", 0.1034, 0.1352, 0.1498], ["O", 0.2536, 0.6764, 0.8483], ["Ti", 0.0024, 0.8445, 0.6055], ["Ti", 0.1511, 0.24, 0.2643], ["O", 0.2005, 0.3694, 0.1825], ["Zn", 0.0933, 0.5132, 0.2109], ["O", 0.156, 0.5514, 0.0574], ["O", 0.5455, 0.2829, 0.8754], ["O", 0.5053, 0.6671, 0.4317], ["Zn", 0.4891, 0.4572, 0.8525], ["O", 0.3062, 0.2035, 0.5649], ["Ti", 0.8116, 0.5606, 0.2038], ["O", 0.4063, 0.6214, 0.2266], ["O", 0.835, 0.5264, 0.0424], ["Ti", 0.3808, 0.0653, 0.6091], ["Ti", 0.1711, 0.7116, 0.4674], ["Ti", 0.251, 0.3109, 0.748], ["Zn", 0.0893, 0.2159, 0.9747], ["Ti", 0.1129, 0.2158, 0.5568], ["Ti", 0.4897, 0.9342, 0.0273], ["O", 0.9621, 0.9763, 0.0644], ["O", 0.3669, 0.0321, 0.0088], ["Zn", 0.4155, 0.728, 0.8955], ["Ti", 0.5627, 0.9118, 0.7189], ["Ti", 0.5119, 0.5502, 0.1266], ["O", 0.9988, 0.331, 0.0445], ["O", 0.9964, 0.8746, 0.7636], ["O", 0.354, 0.4254, 0.7448], ["O", 0.2855, 0.1772, 0.3071], ["O", 0.3875, 0.4998, 0.0103], ["O", 0.5403, 0.8957, 0.3724], ["O", 0.5174, 0.8767, 0.8705], ["O", 0.7318, 0.5739, 0.5819], ["O", 0.7415, 0.3957, 0.1917], ["O", 0.7764, 0.0139, 0.1973], ["O", 0.8212, 0.183, 0.0816], ["O", 0.1287, 0.1712, 0.7062], ["O", 0.9554, 0.475, 0.5054], ["Ti", 0.6903, 0.274, 0.7983], ["O", 0.6503, 0.6169, 0.1971], ["Zn", 0.6918, 0.4136, 0.5515], ["Zn", 0.2125, 0.0095, 0.0881], ["Zn", 0.3189, 0.593, 0.7124], ["O", 0.5419, 0.0572, 0.6372], ["O", 0.7121, 0.887, 0.723], ["Zn", 0.3345, 0.7779, 0.2065], ["Zn", 0.922, 0.8097, 0.3188], ["O", 0.7711, 0.3331, 0.4063], ["O", 0.5841, 0.4545, 0.4197], ["O", 0.4234, 0.7868, 0.0564], ["O", 0.5519, 0.2289, 0.4099], ["O", 0.7484, 0.6542, 0.8242], ["O", 0.5046, 0.4272, 0.2273], ["O", 0.0994, 0.7993, 0.0085], ["O", 0.9516, 0.2239, 0.5249], ["O", 0.15, 0.5711, 0.3653], ["Ti", 0.44, 0.827, 0.4652], ["Ti", 0.9259, 0.3495, 0.3904], ["O", 0.9322, 0.9712, 0.5487], ["O", 0.9071, 0.7006, 0.1879], ["Zn", 0.6244, 0.6192, 0.7007], ["O", 0.6555, 0.4527, 0.7756], ["Ti", 0.6697, 0.1052, 0.1048], ["O", 0.1614, 0.3735, 0.6184], ["Ti", 0.1908, 0.4613, 0.4781], ["Ti", 0.8741, 0.6073, 0.5121], ["Zn", 0.0374, 0.9326, 0.9142], ["Ti", 0.6311, 0.3312, 0.3032], ["O", 0.9435, 0.453, 0.2593], ["O", 0.1127, 0.0921, 0.4484], ["O", 0.7537, 0.0646, 0.4245], ["O", 0.7895, 0.3551, 0.9123], ["Ti", 0.436, 0.1794, 0.94], ["Zn", 0.6498, 0.15, 0.5293], ["O", 0.1883, 0.3461, 0.896], ["Zn", 0.6554, 0.6911, 0.3579], ["Ti", 0.8821, 0.7413, 0.8064], ["O", 0.3299, 0.9664, 0.714]]}, "structure_after_r2scan": {"lattice_angstrom": [[11.255, 0.134, -0.139], [0.134, 11.475, -0.028], [-0.139, -0.028, 11.618]], "sites_fractional": [["Ti", 0.676, 0.9636, 0.3189], ["O", 0.355, 0.9734, 0.4823], ["Ti", 0.4479, 0.5284, 0.3598], ["O", 0.9703, 0.9768, 0.3085], ["O", 0.8969, 0.717, 0.6437], ["O", 0.7614, 0.1408, 0.823], ["O", 0.961, 0.2084, 0.2971], ["Ti", 0.9365, 0.0771, 0.1776], ["O", 0.8374, 0.8485, 0.9302], ["Ti", 0.1265, 0.6608, 0.9424], ["O", 0.2214, 0.5956, 0.5739], ["O", 0.2509, 0.9211, 0.2162], ["O", 0.353, 0.2657, 0.036], ["O", 0.6777, 0.2738, 0.6378], ["Zn", 0.7796, 0.9858, 0.8516], ["O", 0.5781, 0.9672, 0.1602], ["O", 0.5963, 0.5435, 0.9847], ["O", 0.4732, 0.6224, 0.7711], ["O", 0.2929, 0.7701, 0.3987], ["O", 0.1551, 0.8235, 0.5881], ["O", 0.1191, 0.3272, 0.4037], ["O", 0.5852, 0.0722, 0.9699], ["O", 0.8032, 0.6037, 0.3704], ["O", 0.982, 0.645, 0.8648], ["O", 0.1363, 0.0627, 0.9302], ["Ti", 0.7321, 0.5208, 0.9103], ["Zn", 0.3883, 0.2554, 0.4189], ["O", 0.3481, 0.1851, 0.8075], ["Ti", 0.2601, 0.4065, 0.0343], ["Ti", 0.9386, 0.078, 0.4375], ["Zn", 0.926, 0.806, 0.071], ["O", 0.3394, 0.4304, 0.4304], ["Zn", 0.2401, 0.0092, 0.3557], ["O", 0.6001, 0.2159, 0.1825], ["O", 0.7534, 0.8312, 0.3477], ["O", 0.5109, 0.8049, 0.6098], ["Ti", 0.85, 0.3467, 0.0671], ["Zn", 0.2296, 0.0496, 0.8003], ["O", 0.9955, 0.7374, 0.4564], ["O", 0.1058, 0.1363, 0.1461], ["O", 0.2528, 0.6746, 0.8507], ["Ti", 0.9982, 0.8436, 0.6114], ["Ti", 0.1517, 0.2448, 0.2579], ["O", 0.2075, 0.3746, 0.1864], ["Zn", 0.0954, 0.52, 0.211], ["O", 0.1525, 0.5507, 0.057], ["O", 0.5479, 0.2827, 0.8824], ["O", 0.5033, 0.6674, 0.4243], ["Zn", 0.4876, 0.4581, 0.8557], ["O", 0.31, 0.2033, 0.5599], ["Ti", 0.8139, 0.5622, 0.2054], ["O", 0.3952, 0.6248, 0.2234], ["O", 0.835, 0.5272, 0.0467], ["Ti", 0.3822, 0.064, 0.6081], ["Ti", 0.168, 0.7126, 0.4725], ["Ti", 0.2457, 0.3123, 0.7523], ["Zn", 0.088, 0.2162, 0.9727], ["Ti", 0.1195, 0.213, 0.5564], ["Ti", 0.4958, 0.9283, 0.0244], ["O", 0.9651, 0.9741, 0.0687], ["O", 0.3694, 0.0269, 0.0031], ["Zn", 0.4191, 0.7291, 0.8902], ["Ti", 0.5633, 0.9083, 0.7181], ["Ti", 0.5072, 0.5595, 0.1233], ["O", 0.0027, 0.3312, 0.053], ["O", 0.9876, 0.8778, 0.7663], ["O", 0.3522, 0.4226, 0.7493], ["O", 0.2842, 0.1744, 0.3078], ["O", 0.3853, 0.4961, 0.0093], ["O", 0.5351, 0.896, 0.3711], ["O", 0.5219, 0.8712, 0.8685], ["O", 0.7349, 0.5655, 0.5828], ["O", 0.7407, 0.397, 0.1919], ["O", 0.7777, 0.0188, 0.2021], ["O", 0.8228, 0.1831, 0.0827], ["O", 0.1356, 0.1682, 0.7038], ["O", 0.9674, 0.477, 0.5004], ["Ti", 0.6903, 0.2774, 0.7992], ["O", 0.6488, 0.6208, 0.1946], ["Zn", 0.6884, 0.4087, 0.5469], ["Zn", 0.2158, 0.0122, 0.0844], ["Zn", 0.3126, 0.5901, 0.7149], ["O", 0.5465, 0.0532, 0.6325], ["O", 0.7175, 0.8854, 0.7284], ["Zn", 0.3358, 0.7816, 0.2017], ["Zn", 0.9228, 0.8113, 0.32], ["O", 0.772, 0.3345, 0.4056], ["O", 0.5812, 0.4551, 0.414], ["O", 0.4357, 0.7791, 0.0547], ["O", 0.5543, 0.2298, 0.403], ["O", 0.7413, 0.655, 0.8227], ["O", 0.5009, 0.4344, 0.2226], ["O", 0.1011, 0.7979, 0.0095], ["O", 0.9538, 0.2248, 0.5201], ["O", 0.1484, 0.5739, 0.3664], ["Ti", 0.4405, 0.8246, 0.4657], ["Ti", 0.9292, 0.3486, 0.3888], ["O", 0.9304, 0.9721, 0.549], ["O", 0.9105, 0.6998, 0.1906], ["Zn", 0.621, 0.6143, 0.695], ["O", 0.6543, 0.4529, 0.7784], ["Ti", 0.6719, 0.1069, 0.1052], ["O", 0.1599, 0.3715, 0.6185], ["Ti", 0.183, 0.4617, 0.4783], ["Ti", 0.8744, 0.6061, 0.5138], ["Zn", 0.0328, 0.9329, 0.9162], ["Ti", 0.6291, 0.3338, 0.2989], ["O", 0.9461, 0.4532, 0.2594], ["O", 0.1156, 0.0842, 0.4554], ["O", 0.7528, 0.0656, 0.422], ["O", 0.7912, 0.3573, 0.9155], ["Ti", 0.4396, 0.1783, 0.9419], ["Zn", 0.6511, 0.1502, 0.5285], ["O", 0.1812, 0.3479, 0.8963], ["Zn", 0.6527, 0.6945, 0.3522], ["Ti", 0.8716, 0.7458, 0.8054], ["O", 0.343, 0.9661, 0.7176]]}, "run_times": ["r²SCAN and HSE06 on the channel's crystal in our DFT code (8 atoms): 40 s on 16 vCPUs (AMD EPYC).", "melt, quench and vibrations of the glass with PET-MAD, 6 runs (117 atoms): 964 to 1,126 s each on 4 vCPUs (Intel Xeon).", "r²SCAN relaxation of the glass in our DFT code, 6 runs (117 atoms): 205 to 996 s each on 16 vCPUs (AMD EPYC, Intel Xeon).", "levels of the glass in our DFT code, once with HSE06 and twice with dielectric-dependent PBE0, 6 runs (117 atoms): 366 to 647 s each on 16 vCPUs (AMD EPYC, Intel Xeon).", "melt and quench of the insulator on the channel with PET-MAD, 10 runs (234 atoms): 597 to 1,031 s each on 16 vCPUs (AMD EPYC, Intel Xeon).", "r²SCAN relaxation of the stack in our DFT code, 10 runs (234 atoms): 188 to 335 s each on 16 vCPUs (AMD EPYC)."]}